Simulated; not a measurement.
{"film": "amorphous Zr₂Al₂O₇", "guest": "Al", "method": "Plane-wave PAW DFT in our DFT code, at Γ, in fixed periodic cells with one added atom of the guest. Many starts were proposed by a learned potential, and r²SCAN found every structure here, with a cutoff of 330 eV, coarse grids and a held total spin. Energies are single points at those structures, with a free spin and the program's search for lower electronic states, in r²SCAN, r²SCAN+rVV10 and PBEsol at 570 eV, and in HSE06 and DD-PBE0 at 510 eV. (The cutoffs are smooth, and the program's warnings quote their upper ends, 10% higher.) Another method may prefer another site, spin or path than r²SCAN's. DD-PBE0 is PBE0 with 1/ε∞ of exact exchange, here 0.26. A full shell with a wide gap was tested for a magnetic state only in r²SCAN. There is no spin–orbit coupling, and no thermal or zero-point term. A cell's highest filled and lowest empty Kohn–Sham levels are given where they lie at the guest, shifted for its images, which can put them outside the gap.", "cells": "The film is modelled by 6 periodic cells, with no surface, which were chosen from 8 for a low energy and a wide gap. First the learned potential PET-MAD-S 1.6 quenched them from the melt at a median rate of about 60 K/ps, with springs to keep hot anions from pairing. r²SCAN, in an earlier build of our DFT code, then aged each by keeping whichever of over 100 local disturbances lowered it, and r²SCAN+rVV10 relaxed it to zero stress. This record uses 2 of them.", "check_against_measurements": "We found no measured energy of solution or charge level to check these against. Ten ions' bonds in silica, two silicate glasses and As₂Se₃ were a mean of 3.7% from those in X-ray absorption, and mostly too long, which missed our mark of 3%. The measured ions have compensating charges nearby, which these lack, and six are in a glass of another composition.", "known_errors": "Cells scatter by a median 0.14 eV, and in 10 trials another seed's first search moved the stablest energy by a mean of 0.15 eV (each about 6% of a typical one), and at worst by 0.65 eV. In cells four times as large, 9 energies at charge +1 moved by a mean of 0.02 eV (about 1%), 16 at +2 by 0.10 eV (2%), and 10 at higher charges by 0.25 eV (5%), and at worst by 0.53 eV. About a tenth of charged sites have a potential that is centred away from the guest, and can be further off. VASP's r²SCAN, at the same structures, differed from 21 energies of solution by a mean of 0.04 eV (1.5%). A search twice as hard found a site over 0.1 eV lower for 16 of 81 charges, and ended that much higher for 3. Real films have rarer and deeper sites, and other defects, than a few small cells do, and their density may differ.", "film_alone": {"atoms_in_a_cell": {"Al": 20, "O": 70, "Zr": 20}, "density_g_per_cm3": 4.74, "r²SCAN_permittivity_at_Γ_as_a_median_of_three_cells": {"static": 15.85, "optical": 3.91}, "gap_at_Γ_eV": {"r²SCAN": 4.27, "r²SCAN+rVV10": 4.26, "PBEsol": 3.74, "HSE06": 5.4, "DD-PBE0": 6.26}}, "definitions": "An energy of solution is that of moving one atom from its own crystal (fcc Al, relaxed in each semilocal method on a dense mesh), or from the vacuum, to the lowest site found in a cell. Any electrons go to or from the middle of that method's gap. A real contact sets another Fermi level, and each eV higher adds the charge × 1 eV, so a negative energy needn't mean that the metal dissolves. A charge is the whole cell's, and needn't be the guest's oxidation state. Its images are corrected by Kumagai and Oba's scheme. Charges from 0 to +3 were tried. A learned potential relaxed over 100 starts in a cell, in its voids and its bonds, and at each charge r²SCAN relaxed the lowest few and some others. In cell 1 r²SCAN also started from low sites found there for Ir, W and In. In cell 2 r²SCAN also started from low sites found there for Ti, Ge and Fe. The guest replaces no atom, so a slow reaction with the film could end lower. A charge has values only if r²SCAN leaves no loose electron, hole or spin in the film in at least half of the cells, though the film's own bonds may take up or give a pair of electrons. A level under 0 or over the gap lies in a band. Two of the film's atoms count as bonded up to 0.33 Å over their covalent radii's sum, unless both are Si, Ge, B or P and they share two or more N, O or C neighbours. A bond is listed as broken or made only if their distance also changes by over 0.5 Å, and a metal's contacts with metals, Si or Ge aren't listed.", "stablest_charge_at_mid-gap": {"r²SCAN": "+3", "r²SCAN+rVV10": "+3", "PBEsol": "+3", "HSE06": "+3", "DD-PBE0": "+3"}, "its_mean_energy_of_solution_eV": {"from_its_crystal": {"r²SCAN": -3.4, "r²SCAN+rVV10": -3.52, "PBEsol": -3.25}, "from_the_free_atom": {"r²SCAN": -6.98, "r²SCAN+rVV10": -7.25, "PBEsol": -7.06, "HSE06": -7.42, "DD-PBE0": -7.49}}, "references'_moments_μB": {"the_free_atom": 1.0}, "methods_agree_on": {"the_sign_from_its_crystal": true, "the_sign_from_the_free_atom": true}, "by_charge": {"+3": {"mean_from_its_crystal_eV": {"r²SCAN": -3.4, "r²SCAN+rVV10": -3.52, "PBEsol": -3.25}, "mean_from_the_free_atom_eV": {"r²SCAN": -6.98, "r²SCAN+rVV10": -7.25, "PBEsol": -7.06, "HSE06": -7.42, "DD-PBE0": -7.49}, "r²SCAN_lowest_sites": {"cell 1": {"from_its_crystal_eV": -2.75, "charge_correction_in_that_eV": 0.88, "film's_bonds_changed": {"broken": {"Zr–O": 1}, "made": {"Al–O": 1, "Zr–O": 1}}, "neighbours_Å": "O 1.83, O 1.83, O 1.86, O 1.89, O 1.96, O 2.16", "guest's_Bader_charge_e": 2.59, "cell's_moment_μB": 0, "atoms_within_3.6_Å_of_the_guest_xyz": "O -1.78 -0.45 -0.09; O -0.24 0.54 -1.74; O 0.01 -0.45 1.81; O 1.04 -1.55 -0.32; O 1.71 0.91 -0.32; O -0.36 1.95 0.85; Al 0.92 -1.93 1.44; Al 0.39 1.34 2.40; Zr 0.33 2.53 -1.27; Zr -2.30 0.65 -1.86; Zr 3.00 -0.75 -1.04; Zr -2.14 -2.01 1.44; O 2.15 1.05 2.27; O -1.75 2.63 -1.25; O -0.30 -3.10 1.47; O -0.29 -1.83 -2.91; Al 0.54 -3.05 -1.75"}, "cell 2": {"from_its_crystal_eV": -4.04, "charge_correction_in_that_eV": 0.61, "film's_bonds_changed": {"broken": {"Al–O": 2, "Zr–O": 8}, "made": {"Al–O": 6, "Zr–O": 6}}, "neighbours_Å": "O 1.71, O 1.75, O 1.78, O 1.79", "guest's_Bader_charge_e": 2.57, "cell's_moment_μB": 0, "atoms_within_3.6_Å_of_the_guest_xyz": "O 0.24 -0.09 1.69; O 1.20 0.37 -1.21; O -0.83 -1.18 -1.05; O -1.32 1.16 -0.29; Zr -0.05 -0.30 -2.87; O 2.38 -1.70 0.04; Al 2.87 -0.14 -0.70; Zr -2.82 -0.22 -0.97; Al -0.55 1.25 2.78; Al -1.38 2.83 0.29; O 2.89 0.62 1.14; O -0.29 -3.21 0.58; Al -1.54 -2.87 -0.65; Zr 2.09 -0.47 2.59; O -2.83 -1.93 0.21; O -0.73 2.83 1.94; O -2.05 0.33 2.90"}}}}, "charges_with_no_value": {"0": "In r²SCAN an electron lies in the film, away from the guest, in most or all of the cells.", "+1": "In r²SCAN an electron lies in the film, away from the guest, in most or all of the cells.", "+2": "In r²SCAN an electron lies in the film, away from the guest, in most or all of the cells."}, "run_times": ["the guest's starting places, by geometry alone, 2 runs: 5 to 6 s each on 4 vCPUs (AMD EPYC).", "relaxations with a learned potential, and not DFT, 16 runs (111 atoms): 7 to 25 s each on one shared H100.", "relaxations at each charge, in r²SCAN at the searches' cutoff, in our DFT code, 2 runs (111 atoms): 486 to 583 s each on 8 vCPUs (AMD EPYC).", "relaxations at each charge, in r²SCAN at the searches' cutoff, in our DFT code, 3 runs (111 atoms): 2 to 347 s each on 4 vCPUs (AMD EPYC 9755, Intel Xeon).", "single points in r²SCAN, then r²SCAN+rVV10, then PBEsol, with the search for lower states, in our DFT code, 4 runs (110 to 111 atoms): 90 to 215 s each on 8 vCPUs (AMD EPYC, Intel Xeon).", "single points in HSE06, then DD-PBE0, with the search for lower states, in our DFT code, 4 runs (110 to 111 atoms): 13 to 20 s each on one H200.", "relaxations of the film with the guest taken out, in r²SCAN at the searches' cutoff, in our DFT code, 2 runs (110 atoms): 93 to 232 s each on 4 vCPUs (AMD EPYC, Intel Xeon).", "single points in r²SCAN, with the search for lower states, in our DFT code (110 atoms): 68 s on 8 vCPUs (AMD EPYC).", "the free atom in r²SCAN, in our DFT code (1 atoms): 227 s on 8 vCPUs (AMD EPYC).", "the free atom in r²SCAN+rVV10, in our DFT code (1 atoms): 298 s on 8 vCPUs (AMD EPYC).", "the free atom in PBEsol, in our DFT code (1 atoms): 52 s on 8 vCPUs (AMD EPYC).", "the free atom in HSE06, in our DFT code (1 atoms): 107 s on 8 vCPUs (AMD EPYC).", "the free atom in DD-PBE0, in our DFT code (1 atoms): 117 s on 8 vCPUs (AMD EPYC).", "the guest's own crystal, relaxed in r²SCAN, in our DFT code (1 atoms): 9 s on 8 vCPUs (AMD EPYC).", "the guest's own crystal, relaxed in r²SCAN+rVV10, in our DFT code (1 atoms): 8 s on 8 vCPUs (AMD EPYC).", "the guest's own crystal, relaxed in PBEsol, in our DFT code (1 atoms): 6 s on 8 vCPUs (AMD EPYC)."]}